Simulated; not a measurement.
{"formula": "Rb2AgBrF8", "space_group": "Immm", "property": "refractive index and optical absorption", "method": {"name": "r²SCAN by independent particles, moved to HSE06's gap, without excitons, local fields, phonons or spin–orbit coupling", "program": "dft", "known_error": "In our tests on 54 crystals with direct gaps over 1.2 eV, it missed the refractive index measured below the gap by 3% on average, while Abbe numbers were about a quarter too high, and absorption near the edge was often only half the measured."}, "notes": ["Local fields, which are strong in a molecule or a molecular ion, would lower the index most along its bonds, and can halve the birefringence.", "The onsets share the error of HSE06's gap. In our tests on 80 compounds of Cu or Ag, HSE06 missed the measured gap by 0.35 eV on average, and was usually too narrow.", "Coordinates of k are in the reciprocal axes of the conventional cell.", "The remaining notes are on the crystal's structure and ground state.", "r²SCAN puts Cu's and Ag's filled d levels too high, so such a compound's gap is typically 1 to 2 eV too narrow, and can close."], "caution": "Some of these results are doubtful; see the notes after them.", "structure": {"cell": {"a": 5.088, "b": 6.447, "c": 12.172}, "sites": [["Rb", "4i", 0, 0, 0.2186], ["Ag", "2b", 0, 0.5, 0.5], ["Br", "2d", 0.5, 0, 0.5], ["F", "4g", 0, 0.2024, 0], ["F", "4j", 0.5, 0, 0.3423], ["F", "8l", 0, 0.2961, 0.3846]], "relaxed_in": "r²SCAN", "starting_structure": "a calculated one, made by putting other elements into a structure from the Materials Project or the Crystallography Open Database and relaxing it with the learned potential PET-OMat"}, "values": {"refractive_index_at_long_wavelengths": 1.67, "electronic_permittivity": 2.79, "refractive_index_at_589_nm": 1.7, "refractive_index_at_589_nm_by_polarisation": {"along a": 1.43, "along b": 1.81, "along c": 1.84}, "birefringence_at_long_wavelengths": 0.362, "birefringence_at_589_nm": 0.403, "abbe_number": 27, "onset_of_direct_absorption_at_1_per_μm_eV": 4.72, "onset_above_band_gap_eV": 1.87, "onset_of_direct_absorption_at_10_per_μm_eV": 4.79, "direct_absorption_at_589_nm_per_μm": 0, "efficiency_of_an_ideal_solar_cell_0.5_μm_thick_by_direct_absorption_percent": 0.1}, "ground_state": {"method": "r²SCAN", "program": "dft", "energy_above_hull_meV_per_atom": 2, "magnetic_order": "none"}, "notes_on_the_results": {"notes": ["Every transition is moved up by 1.38 eV, which makes the least direct gap 2.86 eV, as in HSE06. That is also its band gap.", "The transition across r²SCAN's least direct gap, at the zone-boundary point k = (0, 0.5, 0.5), is forbidden or nearly so: its Kane energy 2|p|²/m is under 0.01 eV. No transition at that point up to 3.0 eV higher has a mean Kane energy of 1 eV.", "Direct absorption that is under 1 per μm, but can still matter in a thick piece, begins at the least direct gap of 2.86 eV.", "Some polarisation reaches 1 per μm at 4.46 eV, but from 4.55 to 4.71 eV none does, and only at 5.01 eV do they all. By axis, it is first reached at 5.01 eV along a, 4.46 eV along b and 4.72 eV along c. In between, the strongest absorption falls back to 0.67 per μm, at 4.64 eV.", "Up to 10 eV, the mean ε₂, smoothed by 0.1 eV, has peaks of 1.3 at 5.1 eV, 8.1 at 6.1 eV, 3.7 at 6.8 eV and 2.6 at 9.0 eV.", "Sunlight (AM1.5G) offers 2.7 mA/cm² above the band gap of 2.86 eV, of which a film 500 nm thick on a mirror, with no reflection at its front, absorbs 0.0. With only the radiative loss of a perfect absorber with that gap, a film's efficiency would be 0.1%.", "A weaker band lies below the main absorption, and the onset at 1 per μm may be either's."]}, "run_times": {"this_property": ["HSE06 single point with band energies (12 atoms, 135 k-points, bands at 8 k-points): 49 s on 16 vCPUs (Intel Xeon).", "r²SCAN single point with independent-particle optics (12 atoms, 96 k-points, 48-point k-mesh for the optics, 91 bands, k·p interpolation between the k-points): 69 s on 4 vCPUs (Intel Xeon).", "r²SCAN single point with independent-particle optics (12 atoms, 96 k-points, 1 k-point for the optics, 17 empty bands): 12 s on 4 vCPUs (Intel Xeon).", "Together these used 18 vCPU-minutes."]}}